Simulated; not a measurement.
{"formula": "Ag2PbOsCl8", "space_group": "P2/m", "property": "magnetic ground state among collinear orders", "method": {"name": "r²SCAN+rVV10", "program": "dft", "known_error": "On oxides and halides that come out as metals without a U in our tests, it told rightly whether a magnet has a net moment or is an antiferromagnet in 25 of 44, and gave moments to 32 of 38 that have no magnetic order. Its competing phases and elements may have used any of our builds. Put on one zero, their energies agreed within 0.13 meV per atom in nine of ten, but about one magnetic run in fifty ended in another state."}, "notes": ["The moments are spins alone, and a site's is that within a sphere whose radius is about 0.4 of its atom's shortest bond. That holds only a third to three quarters of a 4d or 5d ion's spin.", "A label such as Cl2 counts that element's sites, in the structure's order.", "The values with spin–orbit coupling rest on a further run, with no atom moved and the spins started along c. All the others leave it out.", "Without a U, r²SCAN+rVV10 can turn an insulating oxide or halide with moments into a metal.", "The magnetic orders were compared without spin–orbit coupling, which is strong on Os, and can change which is lowest.", "r²SCAN+rVV10 can give a metal moments that are too large, or that the real one lacks, and can choose the wrong order."], "caution": "Some of these results are doubtful; see the notes after them.", "values": {"magnetic_order": "antiferromagnetic", "kind_of_order_is_decided_in_this_method": true, "net_moment_μB_per_formula_unit": 0.0, "site_moments_μB": {"Ag": [0.05, -0.05], "Os": [1.02, -1.02], "Cl2": [0.09, -0.09], "Cl3": [0.04, -0.04]}, "with_spin_orbit": {"sizes_of_spin_moments_μB": {"Os": 0.93}}, "without_it_on_the_same_k_points": {"sizes_of_spin_moments_μB": {"Os": 1.02}}, "list_of_orders": [{"order": "the ground state's order (spins opposed in all of the Os–Os pairs at 5.82 Å, none at 6.61 Å and none at 8.14 Å)", "energy_meV_per_magnetic_atom": -6.4}, {"order": "parallel spins", "energy_meV_per_magnetic_atom": 0}, {"order": "spins opposed in all of the Os–Os pairs at 5.82 Å, none at 6.61 Å and all at 8.14 Å", "energy_meV_per_magnetic_atom": 0.1}, {"order": "spins opposed in all of the Os–Os pairs at 5.82 Å, all at 6.61 Å and all at 8.14 Å", "energy_meV_per_magnetic_atom": 0.2}]}, "structure": {"cell": {"a": 5.824, "b": 8.133, "c": 6.61, "beta": 111.2}, "sites": [["Ag", "2i", 0, 0.2388, 0], ["Pb", "1c", 0, 0, 0.5], ["Os", "1f", 0, 0.5, 0.5], ["Cl", "2m", 0.2832, 0, 0.2242], ["Cl", "2n", 0.2116, 0.5, 0.2636], ["Cl", "4o", 0.2615, 0.2959, 0.7134]], "relaxed_in": "r²SCAN+rVV10", "starting_structure": "a calculated one from the Alexandria database"}, "ground_state": {"method": "r²SCAN+rVV10", "program": "dft", "energy_above_hull_meV_per_atom": 46}, "notes_on_the_results": {"notes": ["By their coarse meshes of k-points, the list's energies can be several meV off.", "The crystal's relaxation began in space group P-1 with 12 atoms in the primitive cell, and ended within 0.03 Å of the higher symmetry of space group P2/m.", "Spins are opposed in all of the Os–Os pairs at 5.82 Å and in none at 6.61 Å. The spins form alternating (100) layers, 5.4 Å apart.", "This is the lowest state found from 19 collinear starts. The list's distances and energies, per Os, are from rougher runs with fewer k-points, on the structure relaxed from parallel spins. With the two compared states relaxed and with the full k-points, this state lies 7.9 meV per Os below parallel spins. The list leaves out further states, from +1.4 up.", "Spin–orbit coupling takes the ground state's density of states at the Fermi level from 0.24 to 0.33 per eV per atom."]}}